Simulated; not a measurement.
{"formula": "Ba3TiNb4O15", "space_group": "P4bm", "property": "refractive index and optical absorption", "method": {"name": "r²SCAN by independent particles, moved to HSE06's gap, without excitons, local fields, phonons or spin–orbit coupling", "program": "dft", "known_error": "In our tests on 54 crystals with direct gaps over 1.2 eV, it missed the refractive index measured below the gap by 3% on average, while Abbe numbers were about a quarter too high, and absorption near the edge was often only half the measured."}, "notes": ["The onsets share the error of HSE06's gap. In our tests on 25 oxides of early transition metals to which it gave 2 to 4 eV, HSE06 missed the measured gap, mostly an edge of absorption, by 0.4 eV on average, and was usually too wide.", "The remaining notes are on the crystal's structure and ground state.", "The gap in r²SCAN is typically 20 to 30% too narrow, by our tests."], "structure": {"cell": {"a": 12.54, "c": 4.039}, "sites": [["Ba", "2a", 0, 0, 0], ["Ba", "4c", 0.1658, 0.6658, 0.0081], ["Ti", "2b", 0.5, 0, 0.5397], ["Nb", "8d", 0.0737, 0.217, 0.5176], ["O", "2b", 0.5, 0, 0.9691], ["O", "4c", 0.2803, 0.7803, 0.4802], ["O", "8d", 0.0057, 0.6553, 0.4801], ["O", "8d", 0.0667, 0.8589, 0.4799], ["O", "8d", 0.0787, 0.2076, 0.9796]], "relaxed_in": "r²SCAN", "starting_structure": "a calculated one from the Alexandria database"}, "values": {"refractive_index_at_long_wavelengths": 2.18, "electronic_permittivity": 4.76, "refractive_index_at_589_nm": 2.25, "refractive_index_at_589_nm_by_polarisation": {"across c": 2.26, "along c": 2.24}, "birefringence_at_long_wavelengths": 0.005, "birefringence_at_589_nm": 0.012, "abbe_number": 23, "onset_of_direct_absorption_at_1_per_μm_eV": 4.47, "onset_above_band_gap_eV": 0.64, "onset_of_direct_absorption_at_10_per_μm_eV": 4.71, "direct_absorption_at_589_nm_per_μm": 0, "efficiency_of_an_ideal_solar_cell_0.5_μm_thick_by_direct_absorption_percent": 0.0}, "measured": ["Measured: refractive index 2.276 (at 643.8 nm, along c, 298 K).", "Measured: refractive index 2.332 (at 589.3 nm, in the basal plane, 298 K).", "Measured: refractive index 2.276 (tetragonal tungsten bronze, single crystal, at 643.8 nm, along c, least-beam deviation).", "Measured: refractive index 2.448 (tetragonal tungsten bronze, single crystal, at 435.8 nm, in the basal plane, least-beam deviation).", "Measured: refractive index 2.293 (tetragonal tungsten bronze, single crystal, at 589.3 nm, along c, least-beam deviation).", "Measured: refractive index 2.293 (at 589.3 nm, along c, 298 K)."], "ground_state": {"method": "r²SCAN", "program": "dft", "energy_above_hull_meV_per_atom": 12, "magnetic_order": "none"}, "notes_on_the_results": {"notes": ["Every transition is moved up by 1.00 eV, which makes the least direct gap 4.21 eV, as in HSE06. The band gap in HSE06 is 3.83 eV, and without phonons nothing is absorbed between the two.", "The transition across r²SCAN's least direct gap, at Z, is forbidden or nearly so: its Kane energy 2|p|²/m is under 0.01 eV. The first transition at that point whose mean Kane energy is 1 eV or more lies 0.73 eV higher.", "The polarisations' onsets lie close together: their spread, from where one reaches 1 per μm to where all do, is 0.02 eV.", "Up to 11 eV, the mean ε₂, smoothed by 0.1 eV, has peaks of 8.2 at 6.5 eV and 4.8 at 10.0 eV."]}, "run_times": {"this_property": ["HSE06 single point with band energies (46 atoms, 20 k-points, bands at 5 k-points): 60 s on 32 vCPUs (AMD EPYC).", "r²SCAN single point with independent-particle optics (46 atoms, 32 k-points, 400 bands, k·p interpolation between the k-points): 5.6 min on 4 vCPUs (Intel Xeon).", "r²SCAN single point with independent-particle optics (46 atoms, 32 k-points, 1 k-point for the optics, 152 empty bands): 3.3 min on 4 vCPUs (Intel Xeon).", "Together these used 68 vCPU-minutes."]}}